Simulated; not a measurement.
{"formula": "LaGa2Al2", "space_group": "I4/mmm", "property": "relaxed structure and formation energy", "method": {"name": "r²SCAN", "program": "dft", "known_error": "On alloys and other crystals with few anions or none in our tests, it missed measured formation enthalpies by 0.05 eV per atom and volumes by 1.5% on average."}, "notes": ["A learned potential took the relaxation's first steps, and DFT finished it. No distortion of lower symmetry was looked for, except any that an order of spins or orbitals brings, so the crystal may be unstable against one.", "The hull is built from a list of measured and predicted phases of these elements, in the same method. Most of those were relaxed by a learned potential and then loosely by DFT, which in a few left the potential's cell as it was.", "The states at the Fermi level are averaged over about 0.1 eV.", "The formation energy is relative to double hcp La, α-Ga and fcc Al.", "Our list of phases has no other structure of this formula, so none was compared."], "structure": {"cell": {"a": 4.265, "c": 11.143}, "sites": [["La", "2a", 0, 0, 0], ["Ga", "4e", 0, 0, 0.386], ["Al", "4d", 0, 0.5, 0.25]], "relaxed_in": "r²SCAN", "before_relaxation": {"source": "a calculated one from the Materials Project", "space_group": "I4/mmm", "cell": {"a": 4.249, "c": 11.205}, "sites": [["La", "2a", 0, 0, 0], ["Ga", "4e", 0, 0, 0.3861], ["Al", "4d", 0, 0.5, 0.25]]}}, "values": {"formation_energy_eV_per_atom": -0.55, "energy_above_hull_meV_per_atom": 0, "cohesive_energy_eV_per_atom": 3.91, "band_gap_eV": 0.0, "states_at_fermi_level_per_eV_per_atom": 0.45, "unenhanced_sommerfeld_coefficient_mJ_per_K2_per_mol_of_atoms": 1.06, "density_g_per_cm3": 5.44, "volume_Å3_per_atom": 20.27, "magnetic_order": "none", "dimensions_of_bonding": 3, "is_polar": false, "nearest_neighbours_Å": {"Ga–Ga": 2.54, "Ga–Al": 2.62, "La–Ga": 3.27}, "neighbours": {"La": "8 Ga at 3.27 Å and 8 Al at 3.51 Å", "Ga": "1 Ga at 2.54 Å, 4 Al at 2.62 Å and 4 La at 3.27 Å", "Al": "4 Ga at 2.62 Å, 4 Al at 3.02 Å and 4 La at 3.51 Å [distorted cuboctahedron]"}, "lowest_mixture_of_other_formulas": [{"formula": "LaGa2Al", "space_group": "C2/m", "share_of_atoms": 0.8, "formation_energy_eV_per_atom": -0.667, "structure_is_by_analogy": true}, {"formula": "Al", "share_of_atoms": 0.2}], "energy_above_that_mixture_meV_per_atom": -17}, "notes_on_the_results": {"notes": ["The relaxed crystal is itself among the listed phases, one from the Materials Project, and the Materials Project or the COD lists a sample in its space group.", "No lower state came from starting with parallel or opposed spins."]}, "run_times": {"relaxation_and_ground_state": ["r²SCAN single point, 9 runs: from 5 s (5 atoms, 400 k-points, light settings) to 60 s (10 atoms, 200 k-points, spin-polarised, light settings) on 4 vCPUs (Intel Xeon), summing to 2.9 min.", "r²SCAN single point (10 atoms, 256 k-points, spin-polarised, light settings): 8 s on 16 vCPUs (AMD EPYC).", "r²SCAN relaxation (5 atoms, 400 k-points, 7 steps): 32 s on 4 vCPUs (AMD EPYC).", "r²SCAN single point with band energies (5 atoms, 512 k-points, bands at 187 k-points): 13 s on 4 vCPUs (Intel Xeon).", "Together these used 17 vCPU-minutes."]}}